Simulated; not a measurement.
{"formula": "Na2CrCl4", "space_group": "P2_1/c", "property": "lattice thermal conductivity", "of": {"temperature_K": 300}, "method": {"name": "the phonons' Boltzmann equation with three-phonon, four-phonon and isotope scattering but none by spins, and wave-like tunnelling between branches, on forces from r²SCAN+U", "program": "The DFT code, phono3py 4.13 and FourPhonon 1.3, with our own scripts for the force constants", "known_error": "In our tests near 300 K, some in PBEsol, crystals that were too anharmonic for this method or had imaginary modes came out at 0.3 to 4 times the measured value."}, "notes": ["The forces are those of the antiferromagnetic state that was calculated, at 0 K. Heat that the spins carry is left out, and so is their scattering of phonons. That scattering would lower the lattice's part, above all where the spins are disordered. In our test at 300 K, MnF₂, MnO and MnTe, and NiO and Fe₂O₃ with a U, came out at 0.7 to 1.4 times their measured conductivities, but Cr₂O₃ at 3.4 times.", "An element's sites are numbered in the order in which the structure lists them.", "Wavevectors q are in the reciprocal axes of the conventional cell.", "The remaining notes are on the crystal's structure and ground state.", "In our tests on five chlorides and bromides, the gap in r²SCAN with a U was up to 1.5 eV too narrow.", "r²SCAN+U can choose the wrong magnetic order, or give one to a crystal that really has none."], "caution": "Some of these results are doubtful; see the notes after them.", "values": {"conductivity_W_per_m_K": null}, "structure": {"cell": {"a": 3.948, "b": 11.529, "c": 6.939, "beta": 92.33}, "sites": [["Na", "4e", 0.4845, 0.1816, 0.5941], ["Cr", "2a", 0, 0, 0], ["Cl", "4e", 0.0106, 0.6963, 0.6158], ["Cl", "4e", 0.44, 0.0473, 0.2421]], "relaxed_in": "r²SCAN+U (U = 1 eV on Cr)", "starting_structure": "a measured one from the Crystallography Open Database"}, "ground_state": {"method": "r²SCAN+U", "program": "dft", "energy_above_hull_meV_per_atom": 4, "magnetic_order": "antiferromagnetic"}, "notes_on_the_results": {"notes": ["The conductivity isn't settled, since at 300 K the calculated widths of its phonons are on average 8.4% of their frequencies, and we trust this perturbation theory only up to 8%. Without four-phonon scattering, whose calculated rates are unsure once they are so high, the mean width would be 5.5%. The fitted force constants give no imaginary phonon.", "The solution itself came to 0.85 W/(m K), as a mean over directions. That and the figures below may be far off, and count as no values. In our tests, crystals that were too anharmonic mostly came out at 0.4 to 0.9 times their measured conductivities, but CuI at 4 times. The force constants were fitted to the forces in 50 randomly displaced supercells, with Born charges found by perturbation theory with PBEsol+U, on the crystal as relaxed in that, with a U of 2.8 eV on Cr.", "By direction, the solution came to 0.93 W/(m K) along a, 0.81 along b and 0.79 along c, and its principal values are 0.66, 0.81 and 1.08. The lowest lies 34° from c.", "The heat capacity is 1.74 MJ/(m³ K). In displacements as large as classical thermal motion's, the cubic forces are 25% of the harmonic ones. The strongest bonds set that figure, which says little of a loosely held atom. Over all the modes, most of which carry little heat, the phonons' widths are on average 8.4% of their frequencies, and would be 5.5% without four-phonon scattering. Four-phonon collisions make 21% of the scattering of those that carry the heat.", "Half of the heat is carried by phonons below 44 cm⁻¹, and nine tenths below 168, in a spectrum that reaches 332 and whose widest gap runs from 257 to 275. Half is carried by free paths of over 4.5 nm, in modes that hold 1.3% of the heat capacity. Half is carried by phonons that are faster than 2.0 km/s, and half by those that live longer than 2.0 ps. These medians follow whichever modes still carry the heat, so more scattering can raise them.", "By frequency, in steps of 25 cm⁻¹ from zero, the shares of the heat are 25, 30, 18, 7, 4, 4, 4, 4 and 2%, with 3% above 225. By branch, counted from the lowest at each wavevector, the first 6 carry 19, 21, 20, 6, 6 and 2%, and the other 36 together 26%.", "These are the 8 modes with the largest shares of the heat on this mesh of 675 wavevectors, each with its number of equivalent wavevectors, its frequency, speed and lifetime, and their joint share: branch 3 at q = (1/15, 0, 0), ×2, 23 cm⁻¹, 4.0 km/s, 13 ps, 2.7%; branch 3 at q = (0, 1/5, 0), ×2, 23 cm⁻¹, 3.9 km/s, 12 ps, 2.5%; branch 3 at q = (1/15, 1/5, 0), ×4, 34 cm⁻¹, 4.1 km/s, 5.4 ps, 2.0%; branch 2 at q = (1/15, 0, 0), ×2, 14 cm⁻¹, 2.5 km/s, 21 ps, 1.8%; branch 1 at q = (0, 1/5, 0), ×2, 13 cm⁻¹, 2.3 km/s, 26 ps, 1.8%; branch 3 at q = (0, 1/5, 1/9), ×4, 34 cm⁻¹, 4.2 km/s, 3.9 ps, 1.5%; branch 1 at q = (1/15, 1/5, 0), ×4, 16 cm⁻¹, 2.0 km/s, 16 ps, 1.4%; branch 3 at q = (0, 0, 1/9), ×2, 23 cm⁻¹, 4.2 km/s, 6.1 ps, 1.3%. The modes nearest Γ also stand for the longer waves that the mesh misses, so their shares, and those of the lowest frequencies, depend on the mesh. The four-phonon rates are sampled at random, so the lifetime and share of a mode that is scattered mostly that way can be far off.", "It would be 21% higher without four-phonon scattering, the same with one isotope of each element, and the same by relaxation times, which treat every collision as resisting the flow. Tunnelling between modes gives 34% of it, or 0.29 W/(m K), which is left out of the shares of the heat above. Our own correction for the longest sound waves, which phono3py's mesh samples poorly, gives 8% of the conductivity. In grains of 100 nm, whose walls scatter every phonon, it is 0.79 W/(m K), or 93% as much. That includes 0.29 W/(m K) of tunnelling, which was calculated again with the walls' scattering added to the modes' widths. Of the heat in those grains, tunnelling aside, half is carried below 51 cm⁻¹ and nine tenths below 174, and the lowest three branches carry 56%. With tunnelling, the conductivity within such a grain is 0.86 W/(m K) along a, 0.74 along b and 0.74 along c. Tunnelling isn't calculated again for the mean values without four-phonon scattering and with one isotope of each element, but is held at 0.29 W/(m K).", "By the fitted force constants, the lowest optical mode at Γ is 59 cm⁻¹, with 68% of its kinetic energy on Cl (59% on Cl1) and 32% on Na; and the lowest mode of the waves that double the cell, at q = (0, 1/2, 0), is 32 cm⁻¹, with 58% of its kinetic energy on Cl (30% on Cl1 and 28% on Cl2), 22% on Cr and 20% on Na. Under 40 cm⁻¹ the fit can be off by tens of cm⁻¹, and can hide a weak instability. A mode can be low because its atoms are heavy, so these shares needn't show which atom is held most loosely.", "At 300 K its phonons are strongly damped. Heat then also shifts their frequencies, which is left out, and can change the value by a third or more.", "A separate calculation of its harmonic spectrum, by frozen waves, found no imaginary mode at its own wavevectors."]}, "run_times": {"this_property": ["Drawing of randomly displaced supercells: 2 s on 4 vCPUs (AMD EPYC).", "r²SCAN+U single point, 54 runs (spin-polarised): from 37 s (84 atoms, 4 k-points) to 3.1 min (140 atoms, 6 k-points) on 16 vCPUs (AMD EPYC), summing to 69 min.", "PBEsol+U single point, 2 runs (28 atoms, 18 k-points, spin-polarised): 22 to 24 s each on 4 vCPUs (AMD EPYC).", "PBEsol+U single point (28 atoms, 72 k-points, spin-polarised): 15 s on 16 vCPUs (AMD EPYC).", "PBEsol+U search for the lowest filling of the orbitals (28 atoms, 6 k-points, spin-polarised, light settings): 12 s on 4 vCPUs (AMD EPYC).", "PBEsol+U relaxation (28 atoms, 18 k-points, spin-polarised, 5 steps): 20 s on 16 vCPUs (AMD EPYC).", "PBEsol+U single point with band energies, 2 runs (28 atoms, 72 k-points, spin-polarised): 17 s (bands at 6 k-points) and 46 s (bands at 68 k-points) on 16 vCPUs (AMD EPYC).", "PBEsol+U DFPT permittivity and Born charges with their ground state (28 atoms, 24 k-points, further k-points of its own for the field's response, spin-polarised): 46 s on 16 vCPUs (AMD EPYC).", "phono3py and FourPhonon, phonon Boltzmann transport with three-phonon scattering and randomly sampled four-phonon processes, after a fit of force constants to given forces (14 atoms, 675 three-phonon q-points): 6.0 min on 16 vCPUs (Intel Xeon).", "Together these used 21 vCPU-hours."]}}